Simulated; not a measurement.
{"formula": "K2(HF)4(HF2)F", "space_group": "P2_1/c", "property": "lattice thermal conductivity", "of": {"temperature_K": 600}, "method": {"name": "the phonons' Boltzmann equation with three-phonon, four-phonon and isotope scattering, and wave-like tunnelling between branches, on forces from r²SCAN", "program": "The DFT code, phono3py 4.13 and FourPhonon 1.3, with our own scripts for the force constants", "known_error": "In our tests near 300 K, some in PBEsol, crystals that were too anharmonic for this method or had imaginary modes came out at 0.3 to 4 times the measured value."}, "notes": ["An element's sites are numbered in the order in which the structure lists them.", "Wavevectors q are in the reciprocal axes of the conventional cell.", "The remaining notes are on the crystal's structure and ground state.", "The gap of a halide in r²SCAN is typically 25 to 35% too narrow, by our tests."], "caution": "Some of these results are doubtful; see the notes after them.", "structure": {"cell": {"a": 9.928, "b": 8.264, "c": 8.253, "beta": 101.79}, "sites": [["K", "4e", -0.0029, 0.2493, -0.001], ["K", "4e", 0.4625, 0.734, 0.3653], ["H", "4e", 0.1514, 0.4949, 0.7892], ["H", "4e", 0.1588, 0.5295, 0.2887], ["H", "4e", 0.2879, 0.5174, 0.0246], ["H", "4e", 0.2691, 0.1991, 0.8171], ["H", "4e", 0.2848, 0.5212, 0.62], ["F", "4e", 0.1501, 0.0049, 0.4247], ["F", "4e", 0.1435, 0.1266, 0.7844], ["F", "4e", 0.1506, 0.0048, 0.1492], ["F", "4e", 0.1674, 0.6531, 0.2913], ["F", "4e", 0.3605, 0.2538, 0.8416], ["F", "4e", 0.378, 0.5469, 0.6056], ["F", "4e", 0.3798, 0.5422, 0.0858]], "relaxed_in": "r²SCAN", "starting_structure": "a measured one from the Crystallography Open Database"}, "values": {"conductivity_W_per_m_K": null}, "ground_state": {"method": "r²SCAN", "program": "dft", "energy_above_hull_meV_per_atom": 0, "magnetic_order": "none"}, "notes_on_the_results": {"notes": ["The conductivity isn't settled, since in displacements as large as thermal motion's at 600 K the cubic forces are 42.2% of the harmonic ones, and we trust force constants of the lattice at rest only up to 30%. The fitted force constants give no imaginary phonon.", "Its phonons' widths are on average 58.9% of their frequencies, counting none as over 100%, where we trust this perturbation theory only up to 8%. Without four-phonon scattering, whose calculated rates are unsure once they are so high, the mean width would be 10.9%. The solution itself came to 1.59 W/(m K), as a mean over directions. That and the figures below may be far off, and count as no values. In our tests, crystals that were too anharmonic mostly came out at 0.4 to 0.9 times their measured conductivities, but CuI at 4 times. The force constants were fitted to the forces in 70 randomly displaced supercells, with Born charges found by perturbation theory with r²SCAN.", "By direction, the solution came to 2.50 W/(m K) along a, 1.33 along b and 0.83 along c, and its principal values are 0.82, 1.33 and 2.61. The lowest lies 2° from c.", "The heat capacity is 2.75 MJ/(m³ K). In displacements as large as classical thermal motion's, the cubic forces are 42% of the harmonic ones. The strongest bonds set that figure, which says little of a loosely held atom. Over all the modes, most of which carry little heat, the phonons' widths are on average 58.9% of their frequencies, and would be 10.9% without four-phonon scattering. Four-phonon collisions make 55% of the scattering of those that carry the heat.", "Half of the heat is carried by phonons below 32 cm⁻¹, and nine tenths below 112, in a spectrum that reaches 3188 and whose widest gap runs from 1642 to 2185. Half is carried by free paths of over 1.1 nm, in modes that hold 0.46% of the heat capacity. Half is carried by phonons that are faster than 1.9 km/s, and half by those that live longer than 0.60 ps. These medians follow whichever modes still carry the heat, so more scattering can raise them. Those figures are of the mean over directions. In the worst one, half of the heat is carried by modes that hold 0.30% of the heat capacity, and the carriers' velocities have a median component that way of 1.5 km/s, and their lifetimes a median of 0.46 ps. In the best, those are 0.24%, 1.4 km/s and 0.55 ps.", "By frequency, in steps of 20 cm⁻¹ from zero, the shares of the heat are 13, 53, 16, 4, 2, 2, 1, 1, 1 and 2%, with 4% above 200. By branch, counted from the lowest at each wavevector, the first 6 carry 28, 34, 11, 5, 3 and 1%, and the other 162 together 18%.", "These are the 8 modes with the largest shares of the heat on this mesh of 75 wavevectors, each with its number of equivalent wavevectors, its frequency, speed and lifetime, and their joint share: branch 2 at q = (0, 1/5, 1/5), ×4, 24 cm⁻¹, 2.0 km/s, 1.6 ps, 5.3%; branch 3 at q = (0, 0, 1/5), ×2, 33 cm⁻¹, 3.8 km/s, 0.73 ps, 5.0%; branch 1 at q = (0, 1/5, 1/5), ×4, 23 cm⁻¹, 2.0 km/s, 1.3 ps, 4.5%; branch 2 at q = (0, 1/5, 0), ×2, 17 cm⁻¹, 2.1 km/s, 2.2 ps, 4.4%; branch 1 at q = (0, 1/5, 0), ×2, 16 cm⁻¹, 1.9 km/s, 2.1 ps, 3.6%; branch 3 at q = (0, 1/5, 0), ×2, 28 cm⁻¹, 3.3 km/s, 0.66 ps, 3.3%; branch 2 at q = (0, 0, 1/5), ×2, 17 cm⁻¹, 2.0 km/s, 1.7 ps, 3.2%; branch 1 at q = (1/3, 0, −1/5), ×2, 25 cm⁻¹, 1.9 km/s, 1.2 ps, 2.9%. The modes nearest Γ also stand for the longer waves that the mesh misses, so their shares, and those of the lowest frequencies, depend on the mesh. The four-phonon rates are sampled at random, so the lifetime and share of a mode that is scattered mostly that way can be far off.", "It would be 6% higher without four-phonon scattering, the same with one isotope of each element, and the same by relaxation times, which treat every collision as resisting the flow. Tunnelling between modes gives 97% of it, or 1.5 W/(m K), which is left out of the shares of the heat above. In grains of 100 nm, whose walls scatter every phonon, it is 1.58 W/(m K), or 99% as much. That includes 1.5 W/(m K) of tunnelling, which was calculated again with the walls' scattering added to the modes' widths. Of the heat in those grains, tunnelling aside, half is carried below 32 cm⁻¹ and nine tenths below 114, and the lowest three branches carry 73%. With tunnelling, the conductivity within such a grain is 2.50 W/(m K) along a, 1.32 along b and 0.82 along c. Tunnelling isn't calculated again for the mean values without four-phonon scattering and with one isotope of each element, but is held at 1.5 W/(m K).", "By the fitted force constants, the lowest optical mode at Γ is 45 cm⁻¹, moving the atoms mostly along b, with 60% of its kinetic energy on F (16% on F6 and 15% on F7) and 39% on K (25% on K2 and 14% on K1); and the lowest mode of the waves that double the cell, at q = (1/2, 0, 0), is 30 cm⁻¹, moving the atoms mostly along b, with 65% of its kinetic energy on F (15% on F2 and 15% on F1) and 33% on K (33% on K1). Under 40 cm⁻¹ the fit can be off by tens of cm⁻¹, and can hide a weak instability. A mode can be low because its atoms are heavy, so these shares needn't show which atom is held most loosely.", "At 600 K its phonons are strongly damped. Heat then also shifts their frequencies, which is left out, and can change the value by a third or more. The widths and the four-phonon share may be too high, and the conductivity too low, since the crystal has stiff bonds, with phonons up to 3188 cm⁻¹, and where such bonds swing, as in a molecular ion, this method can overstate four-phonon scattering. Hydrogen's zero-point motion is large, and its effect on the force constants is left out. In our test, r²SCAN gave LiH 1.5 times its measured conductivity, and NaH 3 times a pressed pellet's.", "A separate calculation of its harmonic spectrum, by frozen waves, found no imaginary mode at its own wavevectors."]}, "run_times": {"this_property": ["Drawing of randomly displaced supercells: 9 s on 4 vCPUs (Intel Xeon).", "r²SCAN single point, 74 runs: from 8 s (280 atoms, 1 k-point) to 78 s (280 atoms, 4 k-points) on 16 vCPUs, summing to 32 min.", "r²SCAN DFPT permittivity and Born charges with their ground state (56 atoms, 18 k-points, further k-points of its own for the field's response): 37 s on 16 vCPUs (Intel Xeon).", "phono3py and FourPhonon, phonon Boltzmann transport with three-phonon scattering and randomly sampled four-phonon processes, after a fit of force constants to given forces (56 atoms, 75 three-phonon q-points): 24 min on 32 vCPUs (Intel Xeon).", "Together these used 21 vCPU-hours."]}}